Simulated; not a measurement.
{"formula": "YCuC", "space_group": "C2/m", "property": "relaxed structure and formation energy", "method": {"name": "r²SCAN", "program": "dft", "known_error": "On alloys and other crystals with few anions or none in our tests, it missed measured formation enthalpies by 0.05 eV per atom and volumes by 1.5% on average. Its competing phases and elements may have used any of our builds. Put on one zero, their energies agreed within 0.13 meV per atom in nine of ten, but about one magnetic run in fifty ended in another state."}, "notes": ["The hull is built from a list of measured and predicted phases of these elements, in the same method. Most of those were relaxed by a learned potential and then loosely by DFT, which in a few left the potential's cell as it was.", "In our tests the cohesive energies of 22 transition metals missed by 0.4 eV per atom on average, and a compound carries its elements' errors in proportion.", "The states at the Fermi level are averaged over about 0.1 eV.", "The formation energy is relative to hcp Y (ferromagnetic in r²SCAN, unlike the real metal; the moments lower that metal by about 40 meV per Y atom), fcc Cu and graphite.", "Our list of phases has no other structure of this formula, so none was compared."], "values": {"formation_energy_eV_per_atom": -0.29, "energy_above_hull_meV_per_atom": 72, "cohesive_energy_eV_per_atom": 5.5, "band_gap_eV": 0.0, "states_at_fermi_level_per_eV_per_atom": 0.4, "unenhanced_sommerfeld_coefficient_mJ_per_K2_per_mol_of_atoms": 0.94, "density_g_per_cm3": 5.95, "volume_Å3_per_atom": 15.29, "magnetic_order": "none", "dimensions_of_bonding": 3, "is_polar": false, "nearest_neighbours_Å": {"C–C": 1.36, "Cu–C": 2.33, "Y–C": 2.41}, "neighbours": {"Y": "5 C (1 at 2.41, 2 at 2.56 and 2 at 2.69 Å), 5 Cu (1 at 2.78, 2 at 2.88 and 2 at 2.99 Å) and 6 Y at 3.49 to 3.79 Å", "Cu": "1 C at 2.33 Å, 3 Cu (2 at 2.53 and 1 at 2.56 Å) and 5 Y (1 at 2.78, 2 at 2.88 and 2 at 2.99 Å)", "C": "1 C at 1.36 Å, 1 Cu at 2.33 Å and 5 Y (1 at 2.41, 2 at 2.56 and 2 at 2.69 Å)"}, "lowest_mixture_of_other_formulas": [{"formula": "Y3C4", "space_group": "P4/mnc", "share_of_atoms": 0.583, "formation_energy_eV_per_atom": -0.475, "structure_is_from": "the Materials Project"}, {"formula": "YCu5", "space_group": "P6/mmm", "share_of_atoms": 0.333, "formation_energy_eV_per_atom": -0.194, "structure_is_from": "the Materials Project"}, {"formula": "YCu2", "space_group": "Imma", "share_of_atoms": 0.083, "formation_energy_eV_per_atom": -0.244, "structure_is_from": "the Materials Project"}], "energy_above_that_mixture_meV_per_atom": 72}, "structure": {"cell": {"a": 8.03, "b": 3.683, "c": 6.396, "beta": 104.09}, "sites": [["Y", "4i", 0.1113, 0, 0.2974], ["Cu", "4i", 0.3591, 0, 0.06], ["C", "4i", 0.4188, 0, 0.4356]], "relaxed_in": "r²SCAN", "before_relaxation": {"source": "a calculated one from the Alexandria database", "space_group": "C2/m", "cell": {"a": 8.147, "b": 3.692, "c": 6.372, "beta": 104.1}, "sites": [["Y", "4i", 0.1136, 0, 0.3002], ["Cu", "4i", 0.3608, 0, 0.0646], ["C", "4i", 0.4195, 0, 0.4345]]}}, "notes_on_the_results": {"notes": ["DFT reaches this structure both by itself and after a learned potential has taken the relaxation's first steps. No distortion of lower symmetry was looked for, except any that an order of spins or orbitals brings, so the crystal may be unstable against one.", "Through its 5 C, Y shares a face with 1 Y, edges with 6 Y, and corners with 4 Y (Y–C–Y 120°). That count leaves out Cu.", "No lower state came from starting with parallel spins."]}, "run_times": {"relaxation_and_ground_state": ["The learned potential PET-MAD, first guess at the structure, which DFT may not use (6 atoms): 15 s on 4 vCPUs (AMD EPYC).", "r²SCAN single point, 6 runs (6 atoms): from 7 s (405 k-points, light settings) to 18 s (960 k-points) on 4 vCPUs (AMD EPYC), summing to 72 s.", "r²SCAN relaxation, 3 runs (6 atoms): from 8 s (420 k-points, 10 steps) to 15 s (960 k-points, 6 steps) on 16 vCPUs (AMD EPYC), summing to 32 s.", "r²SCAN relaxation (6 atoms, 180 k-points, 5 steps): 9 s on 4 vCPUs (AMD EPYC).", "r²SCAN single point with band energies (6 atoms, 480 k-points, bands at 642 k-points): 9 s on 16 vCPUs (AMD EPYC).", "Together these used 17 vCPU-minutes."]}}